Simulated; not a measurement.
{"property": "how strain changes a hop's barrier", "host": "rutile GeO2", "formula": "GeO2", "defect": "an interstitial Cl", "symbol": "Cl_i", "method": "Plane-wave PAW DFT, in a supercell of 144 sites with one k-point away from Γ, Gaussian smearing of 0.01 eV and no symmetry, at 0 K and without vibrations, dispersion or spin–orbit coupling. The starts are the lowest form and the highest saddle of the lowest path for long-range travel that a search with elastic bands had found in r²SCAN, without strain and with an older build. r²SCAN relaxed the atoms to 0.005 eV/Å without strain, and to 0.01 at each strain of the series. The saddle, to twice those forces, came from a minimum-mode search that tested its curvature and order once but not its ends, and was mostly followed by relaxations across that mode and our own Newton steps along it. HSE06 and PBEsol each moved the atoms again, without strain. Each method has its own lattice and elastic constants, and its cutoff's middle is 570 eV in r²SCAN, 510 eV in HSE06 and 510 eV in PBEsol. Each relaxed cell was searched for lower electronic states. A strained one starts from the unstrained structure and magnetic order, so another form may come lower under strain. Dipoles come from the stress less the perfect supercell's, averaged over the defect's own symmetry. Charged formation energies have Kumagai and Oba's correction, with r²SCAN's static permittivity and its slope in the strain. Their dipoles take the band edge's own slope, in place of the program's estimated offset. A barrier is a plain difference of energies.", "known_error": "This kind missed its check against measurements. The main methods missed five measured migration volumes, all small, by 93% of their mean size on average. Only one was in a host with a gap, germanium, where r²SCAN has the right sign but over twice the size. No saddle's anisotropy was checked. A migration volume can depend on the supercell's size, mostly in oxides and Ge. In r²SCAN a larger supercell changed 13 of 77 migration volumes by over 10% and 0.5 Å³, with a median of 19% among those. Ten of them were among the 32 in oxides, and two among the five in Ge.", "definitions": "Strain and stress are positive in tension. The conventional cell's a lies along x and its b in the plane of x and y, and tensors are listed as xx, yy, zz, yz, xz and xy. The elastic dipole is minus the formation energy's slope in the strain, with the atoms' chemical potentials fixed. The relaxation volume is that energy's slope in the pressure, where 1 Å³ is 6.24 meV/GPa. It's the crystal's change of volume at a fixed number of sites. An atom's listed neighbours are only its nearest, and may leave out bonds that are over about a tenth longer. A charged defect's values depend on where its electrons go, and have the Fermi level tied to the valence band's top unless they name the conduction band. Where a strain splits either edge, dipoles and slopes take its mean. The barrier is the saddle's energy over the lowest form's, which needn't lie beside it, and leaves out the defect's formation. The migration dipole is the saddle's less the mean over the lowest form's orientations, and a positive migration volume means that pressure raises the barrier. Under biaxial strain the crystal is a film on the named plane with a free face, and under uniaxial stress a bar along the named direction with free sides, both by linear elasticity. Slopes are for the printed orientation under each equivalent plane or direction. The series takes at each sign the one that lowers the energy most, as if the defect could turn, and does so for the form and the saddle separately, so it gives the easiest copy of this hop, which needn't be enough for long-range travel. The barrier's slopes hold only while a strain splits the lowest form's orientations by less than kT.", "notes": ["In its lowest form the added Cl has taken a site of O, and the lattice nearby has made room for the O that it ousted.", "The search for this path had a higher r²SCAN barrier in a larger supercell, so the barrier here, and any rate from it, probably depends on the cell's size.", "Another saddle on the path lay within 0.15 eV of this one, and could become the highest under strain.", "Another form lay within 0.15 eV of the lowest, and could fall below it under strain.", "This charge needn't be the stable one at a given Fermi level.", "Without strain, one such path runs only along one line, or any equivalent one, and the search found none as low that spreads further."], "host_crystal": {"space_group": "P4_2/mnm", "a_b_c_Å": {"r²SCAN": [4.412, 4.412, 2.87], "HSE06": [4.408, 4.408, 2.861], "PBEsol": [4.428, 4.428, 2.884]}, "volume_per_atom_Å3": {"r²SCAN": 9.31, "HSE06": 9.27, "PBEsol": 9.42}, "bulk_modulus_GPa": {"r²SCAN": 241, "HSE06": 244, "PBEsol": 220}, "elastic_constants_in_r²SCAN_GPa": {"C11": 324, "C12": 181, "C13": 177, "C33": 581, "C44": 157, "C66": 259}, "band_gap_eV": {"r²SCAN": 2.5, "HSE06": 3.85, "PBEsol": 1.58}, "gap_under_pressure_meV_per_GPa": {"r²SCAN": 51.4, "HSE06": 52.8, "PBEsol": 51.4}}, "lowest_form": {"charge": 1, "net_spin_μB": 0, "structure_in_r²SCAN": {"point_group_within_0.1_Å": "1", "in_words": "One Cl has 3 Ge at 2.21 to 2.23 Å and 1 O at 2.59 Å, and lies on a site of O, which in the perfect crystal has 3 neighbours at a mean 1.89 Å. One O lies between the sites, with 1 O at 1.39 Å and 1 Ge at 1.79 Å. One O has 1 O at 1.39 Å and 2 Ge at 1.86 to 1.90 Å, and lies 0.47 Å from a site of O, which in the perfect crystal has 3 neighbours at a mean 1.89 Å. The host's other largest moves are Ge by 0.45 Å, O by 0.44 Å and Ge by 0.37 Å.", "nearest_atoms_Å": ["Cl -0.06 -0.08 -1.77", "O 0.10 0.72 0.76", "O -0.04 -0.64 1.01", "Ge -1.53 1.42 0.99", "Ge 0.88 -1.14 2.55", "Ge 1.07 -1.37 -0.35", "Ge 0.91 -1.14 -3.46", "Ge -1.64 1.46 -1.88", "O -0.79 2.39 -0.52", "O 1.72 -1.96 -1.93"]}, "Bader_charges_and_volumes_in_r²SCAN": "Cl -0.56 e and 15.9 Å³; O -0.60 e and 8.6 Å³; O -0.72 e and 8.5 Å³; the perfect host's Ge +2.61 e and 5.9 Å³; the perfect host's O -1.31 e and 11.0 Å³", "elastic_dipole_eV": {"r²SCAN": [32.0, 37.9, 30.1, -0.8, 1.0, -31.3], "HSE06": [32.0, 38.1, 30.6, -0.8, 1.0, -31.8], "PBEsol": [29.7, 34.0, 27.8, -0.7, 1.0, -29.3]}, "relaxation_volume_Å3": {"r²SCAN": 22.7, "HSE06": 22.6, "PBEsol": 22.7}, "relaxation_volume_with_the_Fermi_level_at_the_conduction_band_Å3": {"r²SCAN": 31.0, "HSE06": 31.0, "PBEsol": 31.0}}, "saddle": {"charge": 1, "net_spin_μB": 0, "structure_in_r²SCAN": {"point_group_within_0.1_Å": "1", "in_words": "One Cl lies between the sites, with 1 O at 1.65 Å, 1 Ge at 2.10 Å and 1 Ge at 2.38 Å. One O has 1 Cl at 1.65 Å and 1 Ge at 1.76 Å, and lies 0.71 Å from a site of O, which in the perfect crystal has 3 neighbours at a mean 1.89 Å. The host's other largest moves are Ge by 0.48 Å.", "nearest_atoms_Å": ["O -0.68 0.20 0.41", "Cl 0.68 -0.20 -0.41", "Ge -1.18 -1.03 1.58", "Ge 1.30 1.73 0.11", "Ge -1.22 -1.04 -1.57"]}, "Bader_charges_and_volumes_in_r²SCAN": "Cl +0.19 e and 12.0 Å³; O -0.94 e and 8.9 Å³", "elastic_dipole_eV": {"r²SCAN": [32.4, 26.8, 33.7, 4.4, -3.6, 11.9], "HSE06": [32.7, 26.9, 33.3, 4.3, -3.4, 13.6], "PBEsol": [29.3, 24.2, 30.7, 4.0, -3.3, 11.3]}, "relaxation_volume_Å3": {"r²SCAN": 20.1, "HSE06": 19.9, "PBEsol": 19.9}, "relaxation_volume_with_the_Fermi_level_at_the_conduction_band_Å3": {"r²SCAN": 28.3, "HSE06": 28.4, "PBEsol": 28.1}}, "hop": {"largest_moves_between_its_ends": "Cl by (-0.7, -0.2, 0.4) Å", "barrier_eV": {"r²SCAN": 0.75, "HSE06": 0.86, "PBEsol": 0.5}, "migration_dipole_eV": {"r²SCAN": [-2.5, -8.2, 3.6, 4.4, -3.6, 11.9], "HSE06": [-2.3, -8.1, 2.7, 4.3, -3.4, 13.6], "PBEsol": [-2.5, -7.7, 2.9, 4.0, -3.3, 11.3]}, "migration_volume_Å3": {"r²SCAN": -2.6, "HSE06": -2.7, "PBEsol": -2.9}, "slopes_of_the_barrier": {"meV_per_%_of_biaxial_strain": {"(0 0 1)": {"r²SCAN": 129, "HSE06": 121, "PBEsol": 120}}, "meV_per_%_of_strain_under_uniaxial_stress": {"[1 0 0]": {"r²SCAN": -8, "HSE06": -9, "PBEsol": -9}, "[0 1 0]": {"r²SCAN": 76, "HSE06": 75, "PBEsol": 68}}}, "classical_rates_with_an_assumed_prefactor_of_1e13_per_s": {"at_400_°C": {"log10_of_hops_per_s": {"r²SCAN": 7.4, "HSE06": 6.5, "PBEsol": 9.2}, "factor_at_1_GPa_of_pressure": {"r²SCAN": 1.3, "HSE06": 1.3, "PBEsol": 1.4}, "range_of_the_methods_in_decades": 2.7}}}, "agreement_of_the_methods": "Each of the defect's volumes and slopes has 3 methods. Of the 8 that aren't close to zero, they agree on every sign, and their range is a median 4% of the largest size.", "series_in_r²SCAN": {"hydrostatic_pressure": {"volume_change_%": [-1.5, 0.0, 1.5], "pressure_GPa": [3.79, 0.0, -3.44], "lowest_form": {"mean_distance_from_Cl_to_its_3_nearest_Ge_Å": [2.206, 2.218, 2.23]}, "saddle": {"mean_distance_from_Cl_to_its_1_nearest_O_Å": [1.645, 1.647, 1.649]}, "barrier_eV": [0.685, 0.747, 0.804]}, "biaxial_strain_on_(0 0 1)": {"strain_%": [-2.0, -1.0, 0.0, 1.0, 2.0], "stress_GPa": [-8.91, -4.21, 0.0, 3.72, 6.98], "volume_change_per_unit_strain": 1.39, "lowest_form": {"mean_distance_from_Cl_to_its_3_nearest_Ge_Å": [2.198, 2.208, 2.218, 2.228, 2.24]}, "saddle": {"mean_distance_from_Cl_to_its_1_nearest_O_Å": [1.669, 1.654, 1.647, 1.639, 1.643]}, "barrier_eV": [0.427, 0.6, 0.747, 0.837, 0.878]}, "uniaxial_stress_along_[1 0 0]_unless_another_is_named": {"strain_%": [-1.0, 0.0, 1.0], "stress_GPa": [-2.09, 0.0, 2.06], "volume_change_per_unit_strain": 0.37, "lowest_form": {"direction": ["[1 0 0]", null, "[0 1 0]"], "mean_distance_from_Cl_to_its_3_nearest_Ge_Å": [2.215, 2.218, 2.22]}, "saddle": {"direction": ["[0 1 0]", null, "[1 0 0]"], "mean_distance_from_Cl_to_its_1_nearest_O_Å": [1.649, 1.647, 1.644]}, "barrier_eV": [0.715, 0.747, 0.783]}}, "run_times": ["r²SCAN relaxation and search for lower states of the perfect supercell, in the DFT code (144 atoms): 155 s on 8 vCPUs (Intel Xeon).", "r²SCAN relaxation and search for lower states, in the DFT code (145 atoms): 158 s on 8 vCPUs (AMD EPYC).", "r²SCAN relaxations and searches for lower states under strain of the perfect supercell, in the DFT code, 4 runs (144 atoms): 183 to 333 s each on 8 vCPUs (AMD EPYC).", "r²SCAN relaxations and searches for lower states under strain, in the DFT code (145 atoms): 994 s on 8 vCPUs (AMD EPYC).", "r²SCAN saddle search and search for lower states, in the DFT code (145 atoms): 2,188 s on 8 vCPUs (Intel Xeon).", "r²SCAN saddle searches and searches for lower states under strain, in the DFT code (145 atoms): 3,179 s on 8 vCPUs (Intel Xeon).", "HSE06 relaxation and search for lower states of the perfect supercell, in the DFT code (144 atoms): 21 s on one H200.", "HSE06 relaxation and search for lower states, in the DFT code (145 atoms): 1,166 s on 16 vCPUs (AMD EPYC 9755).", "HSE06 saddle search and search for lower states, in the DFT code (145 atoms): 1,299 s on 16 vCPUs (Intel Xeon).", "PBEsol relaxation and search for lower states of the perfect supercell, in the DFT code (144 atoms): 51 s on 8 vCPUs (AMD EPYC).", "PBEsol relaxation and search for lower states, in the DFT code (145 atoms): 170 s on 8 vCPUs (Intel Xeon).", "PBEsol saddle search and search for lower states, in the DFT code (145 atoms): 128 s on 8 vCPUs (AMD EPYC)."]}